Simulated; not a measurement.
{"formula": "Cr2Co3Ni3", "space_group": "Pmmm", "property": "electric field gradients and quadrupole couplings", "method": {"name": "r²SCAN", "program": "our DFT code", "known_error": "In our tests on 74 crystals, none a known magnet or with a U, 83 quadrupole couplings lay typically 10% from the measured ones, but small ones can be far off, and in four salts with nearly degenerate d orbitals Fe's Mössbauer splittings were mostly 1.6 to 3 times too large."}, "notes": ["The gradients are for atoms at rest. Vzz is the tensor's principal value of largest size. A coupling is the size of eQVzz/h, for the isotope's tabulated quadrupole moment Q (Stone, IAEA, INDC(NDS)-0833, 2021). A site's number counts its element's sites in the structure's order.", "The gradients are those of the magnetic state, whose order, uneven filling of the orbitals or slight distortion can give a site a gradient or an asymmetry that the structure's symmetry forbids. Where it makes a site's atoms differ, the largest is given. An NQR line leaves out the hyperfine field of that order, which would split it.", "The remaining notes are on the crystal's structure and ground state.", "r²SCAN puts the magnetic metals Cr, Fe and Co too low in energy beside many of their compounds, so one that has been made can seem unstable, most of all where that element is among its competing phases.", "r²SCAN can give a metal moments that are too large, or that the real one lacks, and can choose the wrong order."], "caution": "Some of these results are doubtful; see the notes after them.", "values": {"sites": {"Cr": {"Vzz_1e21_V_per_m2": -0.27, "asymmetry": 0.31, "isotope": "53Cr", "quadrupole_coupling_size_MHz": 0.971, "highest_NQR_line_MHz": 0.494}, "Co1": {"Vzz_1e21_V_per_m2": 2.56, "asymmetry": 0.38, "Vzz_axis": "along a", "isotope": "59Co", "quadrupole_coupling_size_MHz": 26.0, "highest_NQR_line_MHz": 5.48}, "Co2": {"Vzz_1e21_V_per_m2": 0.31, "asymmetry": 0.6, "Vzz_axis": "along c", "isotope": "59Co", "quadrupole_coupling_size_MHz": 3.16, "highest_NQR_line_MHz": 0.651}, "Co3": {"Vzz_1e21_V_per_m2": -1.35, "asymmetry": 0.52, "Vzz_axis": "along c", "isotope": "59Co", "quadrupole_coupling_size_MHz": 13.7, "highest_NQR_line_MHz": 2.85}, "Ni1": {"Vzz_1e21_V_per_m2": -2.37, "asymmetry": 0.49, "isotope": "61Ni", "quadrupole_coupling_size_MHz": 9.3, "highest_NQR_line_MHz": 4.83}, "Ni2": {"Vzz_1e21_V_per_m2": -2.29, "asymmetry": 0.26, "isotope": "61Ni", "quadrupole_coupling_size_MHz": 8.96, "highest_NQR_line_MHz": 4.53}}}, "structure": {"cell": {"a": 3.51, "b": 3.528, "c": 7.146}, "sites": [["Cr", "2q", 0, 0, 0.253], ["Co", "1b", 0.5, 0, 0], ["Co", "1d", 0.5, 0, 0.5], ["Co", "1e", 0, 0.5, 0], ["Ni", "1g", 0, 0.5, 0.5], ["Ni", "2t", 0.5, 0.5, 0.2494]], "relaxed_in": "r²SCAN", "starting_structure": "a calculated one from the Alexandria database"}, "ground_state": {"method": "r²SCAN", "program": "our DFT code", "energy_above_hull_meV_per_atom": 114, "magnetic_order": "ferrimagnetic"}, "notes_on_the_results": {"notes": ["By Löwdin's projections, Co1's d orbitals hold 7.79 electrons, and dxy + dx²−y² − (dxz + dyz)/2 − dz² is +0.05, with z along the axis of Vzz; Co2's d orbitals hold 7.80 electrons, and dxy + dx²−y² − (dxz + dyz)/2 − dz² is −0.03, with z along the axis of Vzz; Co3's d orbitals hold 7.79 electrons, and dxy + dx²−y² − (dxz + dyz)/2 − dz² is −0.05, with z along the axis of Vzz. These counts move charge from anions to cations, so they compare only between sites with like neighbours, and to about 0.03 electron. A positive imbalance makes Vzz more positive, but uneven p orbitals, which aren't counted, often outweigh it.", "The gradient at Ni1 and Ni2 is less sure than the known error says. In our repeats of gradients over 0.3 × 10²¹ V/m² that passed our other checks, our DFT code's and VASP's sizes differed by over a quarter at 17 of 48 sites of Ni and 12 of 44 of Ir, against 4% of all others.", "At Cr, Ni1 and Ni2, a coarser mesh of k-points may change the gradient by up to a quarter, or by 0.04 × 10²¹ V/m² where it is small."]}, "run_times": {"this_property": ["Our DFT code, r²SCAN single point with electric field gradients, 2 runs (8 atoms, spin-polarised): 66 s (2,028 k-points) and 2.5 min (4,352 k-points) on 16 vCPUs (AMD EPYC).", "Our DFT code, r²SCAN single point (8 atoms, 968 k-points, spin-polarised): 52 s on 16 vCPUs (AMD EPYC).", "Together these used 71 vCPU-minutes."]}}